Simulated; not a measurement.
{"series": "Capture at the (0/-1) level of interstitials in zinc-blende GaAs", "what_changes": "the atom that is put in", "about": "These values are gathered from the members' own records, and the series may have further members that aren't given here. A pair of members is compared in the methods that have both. The methods disagree on it if two put it in opposite orders, each by more than any stated margin, and it's otherwise too close to tell if one is within that margin. Signs are counted likewise. A percentage is null where the mean size is within the margin. Agreement between methods doesn't show that they're right.", "quantities": [{"quantity": "the level above the valence band, in eV", "methods_and_checks": ["DFT, in supercells of 120 to 224 sites, with the screened hybrid HSE06, r²SCAN with 1/ε∞ of exact exchange (DD-r²SCAN), the middle-range hybrid HISS and plain r²SCAN. Each has its own band edges and its own curves, along the line between the two charges' minima. A small v is a vacancy. HSE06's levels passed their lab check, missing 55 measured ones, mostly in Si, Ge and GaN, by 0.13 eV on average (10% of the gap), while HISS's and r²SCAN's failed it. HSE06's differences within a host missed by 0.14 eV, nearly their own mean size, its only three in oxides were about 0.4 eV too shallow, and no gate oxide or silicon nitride was checked."], "members": [{"member": "C_i", "note": "Its own record has further notes.", "HSE06": 1.02, "DD-r²SCAN": 1.06, "HISS": 1.26, "r²SCAN": 0.83}, {"member": "N_i", "note": "Its own record has further notes.", "HSE06": 0.92, "DD-r²SCAN": 0.94, "HISS": 1.15, "r²SCAN": 0.71}, {"member": "As_i", "note": "Its own record has further notes.", "HSE06": 0.92, "DD-r²SCAN": 0.92, "HISS": 1.09, "r²SCAN": 0.71}, {"member": "Rh_i", "note": "Its own record has further notes.", "HSE06": 1.03, "DD-r²SCAN": 0.96, "HISS": 1.35, "r²SCAN": 0.71}, {"member": "Ir_i", "note": "Its own record has further notes.", "HSE06": 1.05, "DD-r²SCAN": 1.06, "HISS": 1.31, "r²SCAN": 0.83}, {"member": "Au_i", "note": "0 is never the stable charge. Its own record has further notes.", "HSE06": 1.05, "DD-r²SCAN": 1.1, "HISS": 1.29, "r²SCAN": 0.87}], "agreement": {"margin": 0.03, "all methods": {"on_each_member's_sign": {"agree": 6, "disagree": 0}, "on_each_pair's_order": {"agree": 6, "disagree": 3, "too_close_to_tell": 6}}, "DD-r²SCAN against HSE06": {"on_each_member's_sign": {"agree": 6, "disagree": 0}, "on_each_pair's_order": {"agree": 7, "disagree": 0, "too_close_to_tell": 8}, "mean_difference": 0.00833, "mean_absolute_difference_as_percent_of_the_mean_size": 3.2, "mean_absolute_difference_in_changes_between_members_as_percent_of_their_mean_size": 69.5}, "HISS against HSE06": {"on_each_member's_sign": {"agree": 6, "disagree": 0}, "on_each_pair's_order": {"agree": 8, "disagree": 0, "too_close_to_tell": 7}, "mean_difference": 0.243, "mean_absolute_difference_as_percent_of_the_mean_size": 24.4, "mean_absolute_difference_in_changes_between_members_as_percent_of_their_mean_size": 80.0}, "r²SCAN against HSE06": {"on_each_member's_sign": {"agree": 6, "disagree": 0}, "on_each_pair's_order": {"agree": 6, "disagree": 0, "too_close_to_tell": 9}, "mean_difference": -0.222, "mean_absolute_difference_as_percent_of_the_mean_size": 22.2, "mean_absolute_difference_in_changes_between_members_as_percent_of_their_mean_size": 75.2}}}, {"quantity": "the mean of the two charges' relaxation energies, in eV", "methods_and_checks": ["DFT, in supercells of 120 to 224 sites, with the screened hybrid HSE06, r²SCAN with 1/ε∞ of exact exchange (DD-r²SCAN), the middle-range hybrid HISS and plain r²SCAN. Each has its own band edges and its own curves, along the line between the two charges' minima. A small v is a vacancy. These missed their lab check: 20 in HSE06, mostly in GaN, were too large by 0.17 eV on average (53% of their mean), as an offset and not a factor, though changes within a host were good to 28%."], "members": [{"member": "C_i", "note": "Its own record has further notes."}, {"member": "N_i", "note": "Its own record has further notes."}, {"member": "As_i", "note": "Its own record has further notes."}, {"member": "Rh_i", "note": "Its own record has further notes."}, {"member": "Ir_i", "note": "Its own record has further notes."}, {"member": "Au_i", "note": "0 is never the stable charge. Its own record has further notes."}]}, {"quantity": "the classical barrier to capturing an electron, in eV, where the level is in the gap and the curves give one under 2.5", "methods_and_checks": ["DFT, in supercells of 120 to 224 sites, with the screened hybrid HSE06, r²SCAN with 1/ε∞ of exact exchange (DD-r²SCAN), the middle-range hybrid HISS and plain r²SCAN. Each has its own band edges and its own curves, along the line between the two charges' minima. A small v is a vacancy. These missed their lab check: half of 16 in HSE06 were 0.12 to 2.3 eV where the measured activation energy is under 0.09, so a high one doesn't show that the real capture is slow."], "members": [{"member": "C_i", "note": "Its own record has further notes.", "HSE06": 0.02, "DD-r²SCAN": 0.03, "HISS": 0.0, "r²SCAN": 0.07}, {"member": "N_i", "note": "Its own record has further notes. HISS's rests on an extended curve.", "HSE06": 0.0, "DD-r²SCAN": 0.0, "HISS": 0.07, "r²SCAN": 0.03}, {"member": "As_i", "note": "Its own record has further notes. HSE06's is not found, as the level stops moving.", "r²SCAN": 0.01}, {"member": "Rh_i", "note": "Its own record has further notes.", "HSE06": 0.03, "DD-r²SCAN": 0.01, "HISS": 0.04, "r²SCAN": 0.03}, {"member": "Ir_i", "note": "Its own record has further notes.", "HSE06": 0.0, "DD-r²SCAN": 0.0, "HISS": 0.01, "r²SCAN": 0.03}, {"member": "Au_i", "note": "0 is never the stable charge. Its own record has further notes.", "HSE06": 0.0, "DD-r²SCAN": 0.01, "HISS": 0.0, "r²SCAN": 0.05}], "agreement": {"margin": 0.03, "all methods": {"on_each_member's_sign": {"agree": 0, "disagree": 0, "too_close_to_tell": 5}, "on_each_pair's_order": {"agree": 0, "disagree": 2, "too_close_to_tell": 8}}, "HSE06 against r²SCAN": {"on_each_member's_sign": {"agree": 0, "disagree": 0, "too_close_to_tell": 5}, "on_each_pair's_order": {"agree": 0, "disagree": 0, "too_close_to_tell": 10}, "mean_difference": -0.032, "mean_absolute_difference_as_percent_of_the_mean_size": 76.2, "mean_absolute_difference_in_changes_between_members_as_percent_of_their_mean_size": null}, "DD-r²SCAN against r²SCAN": {"on_each_member's_sign": {"agree": 0, "disagree": 0, "too_close_to_tell": 5}, "on_each_pair's_order": {"agree": 0, "disagree": 0, "too_close_to_tell": 10}, "mean_difference": -0.032, "mean_absolute_difference_as_percent_of_the_mean_size": 76.2, "mean_absolute_difference_in_changes_between_members_as_percent_of_their_mean_size": null}, "HISS against r²SCAN": {"on_each_member's_sign": {"agree": 0, "disagree": 0, "too_close_to_tell": 5}, "on_each_pair's_order": {"agree": 0, "disagree": 2, "too_close_to_tell": 8}, "mean_difference": -0.018, "mean_absolute_difference_as_percent_of_the_mean_size": 90.5, "mean_absolute_difference_in_changes_between_members_as_percent_of_their_mean_size": null}}}, {"quantity": "the classical barrier to capturing a hole, in eV, where the level is in the gap and the curves give one under 2.5", "methods_and_checks": ["DFT, in supercells of 120 to 224 sites, with the screened hybrid HSE06, r²SCAN with 1/ε∞ of exact exchange (DD-r²SCAN), the middle-range hybrid HISS and plain r²SCAN. Each has its own band edges and its own curves, along the line between the two charges' minima. A small v is a vacancy. These missed their lab check: half of 16 in HSE06 were 0.12 to 2.3 eV where the measured activation energy is under 0.09, so a high one doesn't show that the real capture is slow."], "members": [{"member": "C_i", "note": "Its own record has further notes. HSE06's is not found, as the level stops moving."}, {"member": "N_i", "note": "Its own record has further notes. HSE06's is 0.3 to 0.8, by where the extension begins. r²SCAN's rests on an extended curve. In HSE06 the range of the hole's barrier includes an extension from a point at which two orbitals seem to mix, which tends to be too high."}, {"member": "As_i", "note": "Its own record has further notes. HSE06's is 0.8 to 1.8, by where the extension begins. HISS's rests on an extended curve. In HSE06 the range of the hole's barrier includes an extension from a point at which two orbitals seem to mix, which tends to be too high."}, {"member": "Rh_i", "note": "Its own record has further notes. HSE06's is not found, as the level stops moving."}, {"member": "Ir_i", "note": "Its own record has further notes. HSE06's is not found, as the level stops moving."}, {"member": "Au_i", "note": "0 is never the stable charge. Its own record has further notes. HSE06's is not found, as the level stops moving."}]}]}